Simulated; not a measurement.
{"formula": "Cu2CdGeSe2S2", "space_group": "C2", "property": "point defect", "of": {"defect": "Sb on Ge's site"}, "method": {"name": "r²SCAN supercell at one k-point, searched from several starting structures in PBEsol, corrected for its size, and set against HSE06's band edges", "program": "VASP 6.6.1, with our DFT code for the band edges and the permittivity, and pydefect 0.10.1 for the correction", "known_error": "Twenty donors' levels were 0.15 eV from measured ones on average, but the seven deeper than 0.1 eV were 0.4 off and the worst 1.4; formation energies were 0.5 eV off for Schottky and Frenkel pairs, nearly all in halides, and a like calculation of neutral oxygen vacancies was 0.8 eV off."}, "notes": ["The remaining notes are on the crystal's structure and ground state.", "r²SCAN puts Cu's and Ag's filled d levels too high, so such a compound's gap is typically 0.6 to 1.1 eV too narrow, and can close."], "caution": "Some of these results are doubtful; see the notes after them.", "structure": {"cell": {"a": 12.092, "b": 5.626, "c": 5.64, "beta": 117.02}, "sites": [["Cu", "4c", 0.2505, 0, 0.2798], ["Cd", "2a", 0, 0.4955, 0], ["Ge", "2b", 0, 0.015, 0.5], ["Se", "4c", 0.1381, 0.7775, 0.8663], ["S", "4c", 0.1313, 0.2344, 0.4021]], "relaxed_in": "r²SCAN", "starting_structure": "a calculated one from the Open Quantum Materials Database"}, "values": {"host_band_gap_eV": 1.2, "stable_charges": [1, 0, -1], "transition_levels": [{"charges": "+1/0", "above_valence_band_eV": 0.79, "below_conduction_band_eV": 0.41}, {"charges": "0/-1", "above_valence_band_eV": 1.16, "below_conduction_band_eV": 0.04}], "formation_energy_with_fermi_level_at_valence_band_top_eV": {"+1": 0.62, "0": 1.42, "-1": 2.58}, "formation_energy_with_fermi_level_in_mid_gap_eV": 1.22, "growth_for_these_energies": {"favours_the_defect": "most", "chemical_potentials_from_elements_at_0_K_eV": {"Sb": -0.03, "Ge": 0.0}, "in_equilibrium_with": ["the phases into which the crystal would decompose, in its place", "elemental Ge", "solid GeSe₂ from the Materials Project", "solid GeSbSe (structure by analogy)"]}, "unpaired_electrons": {"+1": 0, "0": 1, "-1": 0}, "capture_of_a_carrier": {"charge_before": 0, "captures": "hole", "zero_phonon_line_eV": 0.79, "relaxation_energy_eV": 0.22, "mean_phonon_energy_meV": 22, "huang_rhys_factor": 10.0, "classical_barrier_to_nonradiative_capture_eV": 0.36, "emission_peak_if_radiative_eV": 0.57, "emission_width_at_300_K_eV": 0.26}}, "ground_state": {"method": "r²SCAN", "program": "our DFT code", "energy_above_hull_meV_per_atom": 12, "magnetic_order": "none"}, "notes_on_the_results": {"notes": ["Charges from +1 to −1 were calculated, in a supercell of 48 atoms whose images lie 10.4 Å apart. There, at one mean-value k-point, away from Γ, VASP relaxed eleven defect structures with PBEsol, and then, with r²SCAN, the best at each charge that the defect held. A relaxation stops, often at its first step in the second functional, once it is predicted to gain under 4 meV more in the first or 8 meV in the second, and that gain is counted. One that runs out of steps may have up to 50 meV left. The size correction (after Kumagai and Oba) uses a static permittivity of 11.2 to 11.5 by axis, from our DFT code's perturbation theory with r²SCAN. That functional gives this crystal a direct gap of only 0.44 eV, so the permittivity is a rough one, from a coarse k-mesh that avoids the points of high symmetry.", "Aligned by the mean electrostatic potential, HSE06's valence-band top lies 0.59 eV below r²SCAN's, and its conduction-band bottom 0.15 eV above r²SCAN's, whose gap is 0.46 eV with the supercell's settings. Unless it is said below, a deep level stays put while those edges move, so its depth changes by that edge's shift.", "At a charge of +1, it has 2 S at 2.45 Å and 2 Se at 2.57 Å, where Ge had 2 S at 2.27 Å and 2 Se at 2.39 Å. At a charge of 0, with one unpaired electron and 66% of the atoms' spin on two S, two Se and one Sb, it has 2 S at 2.56 Å and 2 Se at 2.65 Å, where Ge had 2 S at 2.27 Å and 2 Se at 2.39 Å. At a charge of −1, it has 2 S at 2.63 Å and 2 Se at 2.68 Å, where Ge had 2 S at 2.27 Å and 2 Se at 2.39 Å, and lies 0.4 Å off the site.", "These energies put the crystal 12 meV per atom above its competing phases of other formulas, which is within the functional's error, so it is taken as level with them, which narrows the chemical potentials' range or fixes them.", "At a charge of 0 the defect can capture a hole from the valence-band top, which frees 0.79 eV. The atoms then move, by 3.4 amu^½ Å in mass-weighted distance, and give 0.22 eV to phonons, so the emission peaks at 0.57 eV. Of that relaxation, 0.02 eV is the correction for the cell's size, mostly for the ions' polarisation beyond it. The motion and its forces are only those within the cell. By the forces that set off that motion, the phonons' mean energy is 22 meV, and so the Huang–Rhys factor is 10. That makes the band 0.17 eV wide at half its height in the cold, and 0.26 eV at 300 K. The two states' parabolas cross 0.36 eV up, which is the classical barrier to capture without light. Any error in HSE06's gap passes into these energies. Stiff modes rule the phonons' mean energy, so the Huang–Rhys factor is a lower bound. In our tests in GaN, this method's emission peaks were 0.15 to 0.9 eV too low.", "Not every starting structure settled in the search for a distortion that traps an electron at a charge of +1, so a lower state at a charge of 0 may have been missed.", "The level (0/−1) lies inside r²SCAN's own conduction band, and would leave the gap if it moved with that edge to HSE06's. The level (0/−1) lies so near the conduction-band bottom that the charge −1 may not be stable. Only the nearest neighbours are listed, so longer bonds may be left out."]}, "run_times": {"this_property": ["Our DFT code, r²SCAN single point (8 atoms, 60 k-points): 11 s on 4 vCPUs (Intel Xeon 6975P-C).", "Our DFT code, HSE06 single point with band energies (8 atoms, 5×5×5 k-mesh, bands at 2 k-points): 2.0 min on 16 vCPUs (AMD EPYC).", "Our DFT code, r²SCAN single point with band energies (8 atoms, 5×5×5 k-mesh, bands at 4 k-points): 14 s on 4 vCPUs (AMD EPYC).", "Our DFT code, r²SCAN DFPT permittivity and Born charges with their ground state (8 atoms, 48 k-points): 1.8 min on 16 vCPUs (AMD EPYC).", "Our DFT code, r²SCAN DFPT Γ-point phonons with their ground state (8 atoms, 48 k-points): 12 min on 16 vCPUs (AMD EPYC).", "pydefect, finite-size charge corrections, 13 runs: 2 to 3 s each on 4 vCPUs, summing to 33 s.", "Its runs, timed or not, include those on the perfect crystal, and any on an element, but not those behind its hull of competing phases."]}}